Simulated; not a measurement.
{"formula": "SrGeO3", "space_group": "P-1", "property": "band gap", "method": {"name": "HSE06, without phonons or spin–orbit coupling, but for the values that name the coupling", "program": "dft"}, "values": {"band_gap_eV": 5.25, "gap_type": "direct", "valence_top_at": "Γ", "conduction_bottom_at": "Γ", "least_direct_gap_eV": 5.25, "band_gap_with_spin_orbit_eV": 5.25}, "measured": ["Measured on SrGeO3 (cubic perovskite, Pm-3m): band gap 2.7 eV.", "Measured on SrGeO3 (cubic perovskite, Pm-3m): band gap 2.8 eV.", "Measured on SrGeO3 (cubic perovskite, Pm-3m): smallest direct gap 3.5 eV."], "structure": {"cell": {"a": 8.664, "b": 9.956, "c": 11.178, "alpha": 73.93, "beta": 89.95, "gamma": 77.87}, "sites": [["Sr", "2i", 0.0681, 0.1484, 0.1562], ["Sr", "2i", 0.1011, 0.1488, 0.5155], ["Sr", "2i", 0.2483, 0.4979, 0.0105], ["Sr", "2i", 0.2486, 0.5023, 0.5087], ["Sr", "2i", 0.4153, 0.8501, 0.3371], ["Sr", "2i", 0.4237, 0.8425, 0.9858], ["Ge", "2i", 0.0032, 0.4952, 0.7507], ["Ge", "2i", 0.1056, 0.7909, 0.2165], ["Ge", "2i", 0.2406, 0.2034, 0.861], ["Ge", "2i", 0.2546, 0.7949, 0.7108], ["Ge", "2i", 0.4, 0.2037, 0.359], ["Ge", "2i", 0.4972, 0.5068, 0.7487], ["O", "2i", 0.0037, 0.5866, 0.86], ["O", "2i", 0.0426, 0.4141, 0.4035], ["O", "2i", 0.0774, 0.8963, 0.635], ["O", "2i", 0.0903, 0.1094, 0.8434], ["O", "2i", 0.1234, 0.6265, 0.178], ["O", "2i", 0.1308, 0.7631, 0.3757], ["O", "2i", 0.1849, 0.3684, 0.7403], ["O", "2i", 0.2308, 0.8965, 0.1409], ["O", "2i", 0.2436, 0.76, 0.8708], ["O", "2i", 0.2507, 0.2393, 0.0035], ["O", "2i", 0.2732, 0.1024, 0.3294], ["O", "2i", 0.3148, 0.6288, 0.6745], ["O", "2i", 0.3675, 0.2398, 0.5009], ["O", "2i", 0.3836, 0.3672, 0.2382], ["O", "2i", 0.4015, 0.8937, 0.6467], ["O", "2i", 0.42, 0.0971, 0.8444], ["O", "2i", 0.4539, 0.5865, 0.3588], ["O", "2i", 0.4949, 0.4154, 0.903]], "relaxed_in": "r²SCAN", "starting_structure": "a measured one from the Crystallography Open Database"}, "ground_state": {"method": "r²SCAN", "program": "dft", "energy_above_hull_meV_per_atom": 0, "band_gap_eV": 4.13, "magnetic_order": "none"}, "notes_on_the_results": {"notes": ["Spin–orbit coupling doesn't change the gap in r²SCAN on this structure, and so is taken not to change HSE06's."], "on_the_method": {"known_error": "In our tests on crystals other than halides to which it gave 4 to 6 eV, HSE06 missed 14 measured band gaps by 0.4 eV on average, nearly always too narrow, and 28 edges of absorption by as much, either way."}}, "run_times": {"this_property": ["HSE06 single point with band energies (60 atoms, 8 k-points, bands at 1 k-point): 58 s on 32 vCPUs (AMD EPYC).", "r²SCAN+SOC single point with band energies (60 atoms, 12 k-points, with a search for the band edges over many further k-points): 1.7 min on 16 vCPUs (AMD EPYC).", "Together these used 58 vCPU-minutes.", "Of these, the runs added for a study of the band edges with spin–orbit coupling (methods run: r²SCAN+SOC) used 27 vCPU-minutes.", "A calculation may also rest on runs that weren't added for it."]}}